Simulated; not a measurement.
{"formula": "Ni8GaGe2", "space_group": "C2/m", "property": "relaxed structure and formation energy", "method": {"name": "r²SCAN", "program": "dft", "known_error": "On alloys and other crystals with few anions or none in our tests, it missed measured formation enthalpies by 0.05 eV per atom and volumes by 1.5% on average. Its competing phases and elements may have used any of our builds. Put on one zero, their energies agreed within 0.13 meV per atom in nine of ten, but about one magnetic run in fifty ended in another state."}, "notes": ["A learned potential took the relaxation's first steps, and DFT finished it. No distortion of lower symmetry was looked for, except any that an order of spins or orbitals brings, so the crystal may be unstable against one.", "The hull is built from a list of measured and predicted phases of these elements, in the same method. Most of those were relaxed by a learned potential and then loosely by DFT, which in a few left the potential's cell as it was.", "In our tests the cohesive energies of 22 transition metals missed by 0.4 eV per atom on average, and a compound carries its elements' errors in proportion.", "The states at the Fermi level are averaged over about 0.1 eV.", "A label such as Ni1 counts that element's sites, in the structure's order.", "The formation energy is relative to ferromagnetic fcc Ni, α-Ga and diamond Ge."], "values": {"formation_energy_eV_per_atom": -0.197, "energy_above_hull_meV_per_atom": 72, "cohesive_energy_eV_per_atom": 4.54, "band_gap_eV": 0.0, "states_at_fermi_level_per_eV_per_atom": 0.72, "unenhanced_sommerfeld_coefficient_mJ_per_K2_per_mol_of_atoms": 1.7, "density_g_per_cm3": 9.14, "volume_Å3_per_atom": 11.31, "magnetic_order": "none", "dimensions_of_bonding": 3, "is_polar": false, "nearest_neighbours_Å": {"Ni–Ge": 2.31, "Ni–Ga": 2.43}, "neighbours": {"Ni1": "3 Ge (2 at 2.41 and 1 at 2.88 Å), 8 Ni at 2.45 to 2.61 Å and 1 Ga at 2.50 Å", "Ni2": "3 Ge (1 at 2.31 and 2 at 2.44 Å), 1 Ga at 2.43 Å and 8 Ni at 2.47 to 2.58 Å [cuboctahedron]", "Ni3": "3 Ge (1 at 2.40 and 2 at 2.47 Å), 7 Ni at 2.52 to 2.67 Å and 2 Ga at 2.66 Å [cuboctahedron]", "Ni4": "1 Ge at 2.37 Å, 9 Ni at 2.45 to 2.67 Å and 2 Ga at 2.50 Å [cuboctahedron]", "Ga": "12 Ni (2 at 2.43, 6 at 2.50 and 4 at 2.66 Å) [cuboctahedron]", "Ge": "10 Ni (9 at 2.31 to 2.47 and 1 at 2.88 Å)"}, "shortest_distances_of_other_pairs_Å": {"Ge–Ge": 3.04, "Ga–Ge": 3.58, "Ga–Ga": 3.62}, "lowest_mixture_of_other_formulas": [{"formula": "Ni15GaGe4", "space_group": "P4/mmm", "share_of_atoms": 0.455, "formation_energy_eV_per_atom": -0.252, "structure_is_from": "Alexandria"}, {"formula": "Ni3Ge", "space_group": "Pm-3m", "share_of_atoms": 0.364, "formation_energy_eV_per_atom": -0.244, "structure_is_from": "the Materials Project"}, {"formula": "Ni5Ga3", "space_group": "Cmmm", "share_of_atoms": 0.182, "formation_energy_eV_per_atom": -0.359, "structure_is_from": "the Materials Project"}], "energy_above_that_mixture_meV_per_atom": 72}, "structure": {"cell": {"a": 12.812, "b": 3.624, "c": 5.667, "beta": 108.96}, "sites": [["Ni", "4i", 0.0911, 0, 0.4628], ["Ni", "4i", 0.1752, 0, 0.922], ["Ni", "4i", 0.3476, 0, 0.7806], ["Ni", "4i", 0.4638, 0, 0.2666], ["Ga", "2a", 0, 0, 0], ["Ge", "4i", 0.2903, 0, 0.3323]], "relaxed_in": "r²SCAN", "before_relaxation": {"source": "a calculated one from the Alexandria database", "space_group": "C2/m", "cell": {"a": 12.957, "b": 3.671, "c": 5.739, "beta": 108.96}, "sites": [["Ni", "4i", 0.0916, 0, 0.4624], ["Ni", "4i", 0.1751, 0, 0.922], ["Ni", "4i", 0.3473, 0, 0.7809], ["Ni", "4i", 0.4638, 0, 0.2673], ["Ga", "2a", 0, 0, 0], ["Ge", "4i", 0.2902, 0, 0.3324]]}}, "notes_on_the_results": {"notes": ["Another structure of this formula, one from Alexandria in space group Immm, lies 25 meV per atom below the crystal. That structure has a formation energy of −0.222 eV per atom and 11.6 Å³ per atom, and is listed with 11 atoms in its primitive cell. On its own mesh of k-points, that structure's gap is zero in r²SCAN.", "No lower state came from starting with parallel or opposed spins."]}, "run_times": {"relaxation_and_ground_state": ["The learned potential PET-OMat, first guess at the structure, which DFT may not use (11 atoms): 7 s on 4 vCPUs (AMD EPYC).", "r²SCAN single point, 2 runs (11 atoms): 27 s (270 k-points, light settings) and 41 s (80 k-points, spin-polarised) on 4 vCPUs (Intel Xeon).", "r²SCAN single point, 9 runs: from 11 s (11 atoms, 270 k-points, spin-polarised, light settings) to 52 s (22 atoms, 135 k-points, spin-polarised, light settings) on 16 vCPUs (Intel Xeon), summing to 3.6 min.", "r²SCAN relaxation (11 atoms, 320 k-points, 6 steps): 21 s on 16 vCPUs (Intel Xeon).", "r²SCAN single point with band energies (11 atoms, 384 k-points, bands at 499 k-points): 39 s on 16 vCPUs (Intel Xeon).", "Together these used 79 vCPU-minutes."]}}